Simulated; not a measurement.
{"material": "amorphous Al₂Mg₂O₅ on Ge", "family": "amorphous insulators on silicon, germanium and other cubic channels", "design": {"channel": "Ge", "host": "Mg", "guest": "Al", "share": 0.5, "nitrogen": 0}, "what": "one periodic stack of amorphous Al₂Mg₂O₅ and Ge(001), with two interfaces", "formula": "Al34Mg34Ge88O101", "method": "A stack is periodic, with two abrupt interfaces on Ge(001), and has no native oxide, interlayer, hydrogen or fixed charge. The insulator has just enough extra anions to take the electrons of the faces' cut bonds. The insulator was melted and quenched between the faces by the learned potential PET-MAD, with every mass set to 25 u, under restraints that keep the channel whole, its back bonds free of anions, the anions apart and the film unpolarised. Then r²SCAN relaxed it for up to about eight steps at one k-point, with the channel's inner planes held, and lined up the two sides by the potentials at their atoms. The insulator's edges are medians over 6 cells of the glass alone, which PET-MAD quenched and r²SCAN relaxed. They are from PBE0 with 1/ε∞ of exact exchange, in one snapshot of PET-MAD's zero-point and 300 K vibrations. The channel's edges are HSE06's at r²SCAN's lattice, with the valence edge raised as spin–orbit coupling raises r²SCAN's. The code is our DFT code, but for the channel's lattice and spin–orbit shift and the glass's ε∞, which are VASP's.", "check_against_measurements": {"summary": "This method failed its check, against internal photoemission from one group on 12 channels and photoemission from seven groups on silicon. Between channels, a change in the insulator's conduction edge over the channel's valence edge was 0.68 eV off (root mean square), where 0.5 was allowed and predicting no change gives 0.70. A change of insulator was 0.69 eV off for electrons, against 0.64, and 0.87 for holes, against 0.92. Without silica, both were about twice as far off as predicting no change. Against internal photoemission, the conduction edges of insulators other than silica lay 0.5 eV too low on silicon, on average, and 0.5 eV too high on germanium. Barriers for holes were 0.7 eV too high on average, and Al₂O₃'s and HfO₂'s on silicon 0.9 to 2.3 eV too high. Nine of the alloy channels weren't compared, SiGe among them. The channel's gap, which the barrier for electrons subtracts, is unchecked, as are the density, the permittivity and the bonds.", "properties": {}}, "caveats": ["The potential feels no long-range field, and it sets where the ions near the interface end up, and so the interface's dipole. Melting eight pairs again in r²SCAN moved their mean barriers by up to 0.7 eV, and the standard errors leave that out.", "A stack has a gap if r²SCAN gives it over 0.3 eV at its one k-point. The others are averaged in, and the mean is unsound if they are the majority.", "By our own rule, a cell is partly crystallised if its cations' strongest Bragg peak is over half a perfect crystal's. Glassy ones have 0.15 to 0.4 of it, and some lie between.", "The hybrid's gaps of these glasses can miss those of real films by about 2 eV either way. Silica's is 9.9 eV against a measured 8.9 (Afanas'ev and Stesmans, 2000)."], "against_photoemission": "This very pair wasn't compared. In the check's Al₂O₃ on Ge, the insulator's conduction edge over the channel's valence edge is 0.58 eV above one group's measured value, and the barrier for holes is 0.48 eV above what follows from that group's gap of the insulator. This design may miss by another amount.", "this_stack": {"electron_barrier_ev": 3.173, "hole_barrier_ev": 2.802, "r2scan_gap_at_one_k_point_ev": 0.88}, "mean_of_all_stacks": {"electron_barrier_ev": 2.517, "hole_barrier_ev": 3.456, "percent_with_a_gap": 90.0}, "partly_crystallised": false, "strongest_bragg_peak_of_the_cations": 0.209, "mean_atom_of_the_channel_faces": {"bonds_to_insulator_anions": 2.062, "bonds_to_insulator_cations": 0.125, "bonds_along_the_face": 0.0, "share_with_under_four_bonds": 0.0}, "largest_force_left_ev_angstrom": 0.057, "quench_ps": 14.4, "structure_from_learned_potential": {"lattice_angstrom": [[11.361, 0.0, 0.0], [0.0, 11.361, 0.0], [0.0, 0.0, 31.417]], "sites_fractional": [["Ge", 0.0036, 0.0066, 0.464], ["Ge", 0.2898, 0.2885, 0.4625], ["Ge", 0.9967, 0.4976, 0.4522], ["Ge", 0.2735, 0.7801, 0.4445], ["Ge", 0.4826, 0.9873, 0.4513], ["Ge", 0.7774, 0.2925, 0.4571], ["Ge", 0.4932, 0.5317, 0.4485], ["Ge", 0.7465, 0.7352, 0.4437], ["Ge", 0.1372, 0.3756, 0.4126], ["Ge", 0.374, 0.1352, 0.4107], ["Ge", 0.1223, 0.8949, 0.4095], ["Ge", 0.3756, 0.6418, 0.3994], ["Ge", 0.6256, 0.3888, 0.4105], ["Ge", 0.8846, 0.1364, 0.415], ["Ge", 0.6316, 0.8876, 0.4067], ["Ge", 0.8877, 0.6228, 0.402], ["Ge", 0.0066, 0.254, 0.3654], ["Ge", 0.2516, 0.0093, 0.3631], ["Ge", 0.0085, 0.7596, 0.3622], ["Ge", 0.2504, 0.5016, 0.3624], ["Ge", 0.5053, 0.2546, 0.3647], ["Ge", 0.7607, 0.0128, 0.3645], ["Ge", 0.5106, 0.7604, 0.3596], ["Ge", 0.7508, 0.5009, 0.3612], ["Ge", 0.125, 0.125, 0.3164], ["Ge", 0.375, 0.375, 0.3164], ["Ge", 0.125, 0.625, 0.3164], ["Ge", 0.375, 0.875, 0.3164], ["Ge", 0.625, 0.125, 0.3164], ["Ge", 0.875, 0.375, 0.3164], ["Ge", 0.625, 0.625, 0.3164], ["Ge", 0.875, 0.875, 0.3164], ["Ge", 0.0, 0.0, 0.2712], ["Ge", 0.25, 0.25, 0.2712], ["Ge", 0.0, 0.5, 0.2712], ["Ge", 0.25, 0.75, 0.2712], ["Ge", 0.5, 0.0, 0.2712], ["Ge", 0.75, 0.25, 0.2712], ["Ge", 0.5, 0.5, 0.2712], ["Ge", 0.75, 0.75, 0.2712], ["Ge", 0.125, 0.375, 0.226], ["Ge", 0.375, 0.125, 0.226], ["Ge", 0.125, 0.875, 0.226], ["Ge", 0.375, 0.625, 0.226], ["Ge", 0.625, 0.375, 0.226], ["Ge", 0.875, 0.125, 0.226], ["Ge", 0.625, 0.875, 0.226], ["Ge", 0.875, 0.625, 0.226], ["Ge", 0.0, 0.25, 0.1808], ["Ge", 0.25, 0.0, 0.1808], ["Ge", 0.0, 0.75, 0.1808], ["Ge", 0.25, 0.5, 0.1808], ["Ge", 0.5, 0.25, 0.1808], ["Ge", 0.75, 0.0, 0.1808], ["Ge", 0.5, 0.75, 0.1808], ["Ge", 0.75, 0.5, 0.1808], ["Ge", 0.125, 0.125, 0.1356], ["Ge", 0.375, 0.375, 0.1356], ["Ge", 0.125, 0.625, 0.1356], ["Ge", 0.375, 0.875, 0.1356], ["Ge", 0.625, 0.125, 0.1356], ["Ge", 0.875, 0.375, 0.1356], ["Ge", 0.625, 0.625, 0.1356], ["Ge", 0.875, 0.875, 0.1356], ["Ge", 0.0005, 0.0041, 0.0896], ["Ge", 0.2471, 0.2518, 0.0892], ["Ge", 0.006, 0.4987, 0.0895], ["Ge", 0.2455, 0.752, 0.0904], ["Ge", 0.5049, 0.0005, 0.0916], ["Ge", 0.7515, 0.2463, 0.0901], ["Ge", 0.5049, 0.4974, 0.0906], ["Ge", 0.749, 0.7498, 0.0913], ["Ge", 0.1285, 0.3774, 0.0402], ["Ge", 0.3846, 0.1297, 0.0489], ["Ge", 0.1276, 0.8843, 0.0444], ["Ge", 0.374, 0.623, 0.0492], ["Ge", 0.6356, 0.3761, 0.0453], ["Ge", 0.8784, 0.1283, 0.0431], ["Ge", 0.6331, 0.8807, 0.0462], ["Ge", 0.8805, 0.6306, 0.0487], ["Ge", 0.9767, 0.275, 0.9966], ["Ge", 0.2751, 0.9983, 0.0035], ["Ge", 0.9923, 0.7626, 0.0035], ["Ge", 0.2899, 0.4788, 0.9996], ["Ge", 0.4976, 0.2607, 0.0023], ["Ge", 0.7811, 0.9752, 0.999], ["Ge", 0.4772, 0.7747, 0.0103], ["Ge", 0.775, 0.4933, 0.0035], ["O", 0.0528, 0.5424, 0.5926], ["O", 0.8909, 0.4909, 0.873], ["Al", 0.4304, 0.7049, 0.836], ["Al", 0.7104, 0.9655, 0.6647], ["O", 0.6306, 0.6315, 0.4583], ["O", 0.2857, 0.2907, 0.5185], ["O", 0.5299, 0.1828, 0.9537], ["O", 0.721, 0.2494, 0.509], ["O", 0.2066, 0.3342, 0.8176], ["O", 0.9902, 0.5414, 0.6956], ["Mg", 0.2079, 0.6254, 0.7641], ["O", 0.4558, 0.8868, 0.8191], ["Al", 0.6118, 0.6256, 0.7537], ["Mg", 0.599, 0.4256, 0.6831], ["Al", 0.9564, 0.2289, 0.7792], ["O", 0.7043, 0.471, 0.7914], ["Al", 0.4164, 0.7895, 0.7094], ["Al", 0.5952, 0.8907, 0.5777], ["O", 0.7256, 0.521, 0.5384], ["O", 0.8818, 0.4032, 0.4757], ["O", 0.1189, 0.2776, 0.5958], ["O", 0.7626, 0.6533, 0.7342], ["Mg", 0.6589, 0.0953, 0.5326], ["Mg", 0.285, 0.8903, 0.7936], ["O", 0.6578, 0.5131, 0.8741], ["O", 0.6539, 0.9691, 0.7181], ["O", 0.614, 0.3015, 0.7317], ["O", 0.8843, 0.8636, 0.9788], ["Mg", 0.6347, 0.6627, 0.9195], ["O", 0.4078, 0.9659, 0.9076], ["Mg", 0.293, 0.8199, 0.6044], ["Al", 0.5353, 0.1627, 0.6299], ["O", 0.0261, 0.5818, 0.4977], ["O", 0.0962, 0.7363, 0.7322], ["O", 0.6938, 0.9046, 0.7984], ["O", 0.9057, 0.8498, 0.771], ["Al", 0.9667, 0.6714, 0.6076], ["Al", 0.2652, 0.259, 0.576], ["O", 0.2754, 0.5407, 0.9478], ["O", 0.1995, 0.0307, 0.7609], ["O", 0.56, 0.7689, 0.7364], ["O", 0.5554, 0.6392, 0.809], ["O", 0.726, 0.9367, 0.5479], ["Mg", 0.8314, 0.1916, 0.8561], ["Al", 0.2657, 0.2349, 0.8537], ["O", 0.386, 0.2353, 0.6158], ["O", 0.1654, 0.5352, 0.8819], ["Mg", 0.989, 0.9217, 0.6492], ["O", 0.8649, 0.3161, 0.7489], ["Mg", 0.9773, 0.3767, 0.599], ["O", 0.7653, 0.7735, 0.8987], ["O", 0.4621, 0.1351, 0.6817], ["O", 0.9425, 0.2617, 0.6501], ["O", 0.5562, 0.07, 0.5839], ["O", 0.5101, 0.7296, 0.9585], ["O", 0.3721, 0.8796, 0.9864], ["Mg", 0.3748, 0.0807, 0.7424], ["O", 0.4386, 0.8665, 0.5652], ["O", 0.3324, 0.6695, 0.7232], ["Mg", 0.4631, 0.3669, 0.7531], ["Al", 0.8414, 0.9652, 0.8019], ["O", 0.5179, 0.522, 0.7287], ["Mg", 0.5312, 0.7229, 0.6302], ["Al", 0.2156, 0.3318, 0.7624], ["Mg", 0.0479, 0.4339, 0.8414], ["O", 0.7687, 0.7258, 0.5023], ["O", 0.6046, 0.3033, 0.6352], ["Al", 0.5399, 0.4906, 0.8366], ["O", 0.1961, 0.1848, 0.6724], ["O", 0.6108, 0.7166, 0.5669], ["O", 0.0533, 0.9633, 0.9212], ["O", 0.0417, 0.0423, 0.6061], ["Al", 0.3462, 0.2449, 0.674], ["O", 0.879, 0.0089, 0.8557], ["Al", 0.7765, 0.5255, 0.8358], ["Al", 0.4672, 0.0008, 0.8577], ["O", 0.3853, 0.1352, 0.8492], ["Mg", 0.3998, 0.4329, 0.5287], ["Mg", 0.8784, 0.5957, 0.5256], ["O", 0.071, 0.6626, 0.9721], ["O", 0.777, 0.4126, 0.6744], ["O", 0.8735, 0.3857, 0.9784], ["Al", 0.1125, 0.1058, 0.927], ["Mg", 0.6909, 0.5727, 0.5991], ["Mg", 0.6073, 0.1354, 0.7188], ["Mg", 0.8252, 0.5778, 0.683], ["O", 0.9396, 0.7461, 0.5576], ["O", 0.052, 0.7308, 0.891], ["O", 0.4097, 0.5464, 0.8636], ["Al", 0.6287, 0.6372, 0.5178], ["O", 0.1553, 0.1411, 0.8751], ["Mg", 0.4093, 0.0333, 0.5501], ["O", 0.0524, 0.7524, 0.6434], ["Mg", 0.7791, 0.4158, 0.9152], ["Mg", 0.681, 0.7763, 0.8411], ["O", 0.7491, 0.2496, 0.907], ["O", 0.4975, 0.358, 0.814], ["Mg", 0.8956, 0.6705, 0.8812], ["Al", 0.1357, 0.1193, 0.7204], ["O", 0.6255, 0.8729, 0.6316], ["Al", 0.7661, 0.2812, 0.6411], ["Al", 0.5537, 0.9256, 0.7659], ["Al", 0.7233, 0.3289, 0.7698], ["O", 0.0207, 0.2095, 0.9497], ["O", 0.3945, 0.7962, 0.6545], ["O", 0.2442, 0.0896, 0.9585], ["O", 0.3955, 0.9133, 0.7409], ["Al", 0.4126, 0.8178, 0.9233], ["O", 0.8314, 0.6247, 0.6239], ["Mg", 0.1439, 0.6742, 0.8409], ["O", 0.0847, 0.2555, 0.745], ["O", 0.0452, 0.0209, 0.6948], ["O", 0.9494, 0.0734, 0.7819], ["Mg", 0.3811, 0.1445, 0.9195], ["O", 0.5591, 0.553, 0.6363], ["O", 0.5085, 0.7546, 0.882], ["Al", 0.1386, 0.8629, 0.8923], ["Mg", 0.1239, 0.7193, 0.5354], ["O", 0.5196, 0.0537, 0.4996], ["O", 0.2405, 0.7056, 0.4907], ["O", 0.5961, 0.0801, 0.8731], ["O", 0.3978, 0.3954, 0.676], ["O", 0.8384, 0.8867, 0.6746], ["O", 0.5237, 0.084, 0.7741], ["O", 0.8185, 0.6693, 0.8242], ["O", 0.9044, 0.9012, 0.4837], ["Mg", 0.0457, 0.9061, 0.7418], ["O", 0.1713, 0.8719, 0.562], ["Al", 0.3053, 0.4692, 0.8944], ["Al", 0.6936, 0.3652, 0.548], ["O", 0.8026, 0.3385, 0.5875], ["Al", 0.6546, 0.1365, 0.9207], ["O", 0.2204, 0.5665, 0.6601], ["O", 0.9698, 0.2751, 0.8317], ["Al", 0.3422, 0.5286, 0.6999], ["O", 0.329, 0.247, 0.7379], ["Mg", 0.8593, 0.9215, 0.9112], ["Mg", 0.0578, 0.0476, 0.8342], ["O", 0.0595, 0.5786, 0.8011], ["O", 0.5439, 0.378, 0.5557], ["O", 0.2579, 0.7721, 0.9149], ["O", 0.3968, 0.371, 0.9855], ["O", 0.29, 0.7137, 0.8119], ["O", 0.7058, 0.1227, 0.6543], ["O", 0.7197, 0.544, 0.9555], ["Mg", 0.7646, 0.8303, 0.7302], ["Mg", 0.3777, 0.731, 0.5291], ["O", 0.7405, 0.0232, 0.9472], ["O", 0.3053, 0.4286, 0.5835], ["O", 0.2588, 0.4679, 0.7439], ["O", 0.4765, 0.588, 0.5072], ["O", 0.1531, 0.8989, 0.8387], ["Al", 0.1308, 0.0187, 0.5593], ["Al", 0.159, 0.6434, 0.9263], ["Mg", 0.4679, 0.4038, 0.6134], ["Al", 0.0971, 0.6508, 0.6845], ["Mg", 0.9302, 0.6721, 0.7719], ["Al", 0.0701, 0.1735, 0.6349], ["O", 0.7262, 0.2201, 0.8089], ["O", 0.3897, 0.8683, 0.4701], ["O", 0.261, 0.1003, 0.5655], ["O", 0.3915, 0.4108, 0.465], ["Al", 0.2144, 0.5433, 0.6033], ["O", 0.3166, 0.316, 0.8984], ["Mg", 0.5584, 0.1946, 0.822], ["O", 0.071, 0.0633, 0.5089], ["Al", 0.8398, 0.8457, 0.5297], ["Mg", 0.9414, 0.3744, 0.6994], ["O", 0.2683, 0.6657, 0.5753]]}, "structure_after_r2scan": {"lattice_angstrom": [[11.361, 0.0, 0.0], [0.0, 11.361, 0.0], [0.0, 0.0, 31.417]], "sites_fractional": [["Ge", 0.9879, 0.9906, 0.4609], ["Ge", 0.2815, 0.2763, 0.4577], ["Ge", 0.9892, 0.4907, 0.4492], ["Ge", 0.268, 0.7718, 0.443], ["Ge", 0.4777, 0.9805, 0.4485], ["Ge", 0.7717, 0.2841, 0.4541], ["Ge", 0.4844, 0.521, 0.4458], ["Ge", 0.7404, 0.7269, 0.4423], ["Ge", 0.1317, 0.3712, 0.4108], ["Ge", 0.3719, 0.1279, 0.408], ["Ge", 0.1175, 0.8873, 0.4087], ["Ge", 0.3703, 0.636, 0.3979], ["Ge", 0.6216, 0.3837, 0.4096], ["Ge", 0.8795, 0.1302, 0.4133], ["Ge", 0.6302, 0.8821, 0.4067], ["Ge", 0.8822, 0.6193, 0.4008], ["Ge", 0.0028, 0.25, 0.3639], ["Ge", 0.2471, 0.0039, 0.362], ["Ge", 0.0046, 0.7553, 0.3611], ["Ge", 0.2463, 0.4973, 0.3608], ["Ge", 0.5026, 0.2515, 0.3632], ["Ge", 0.7565, 0.0078, 0.3632], ["Ge", 0.5076, 0.7567, 0.3594], ["Ge", 0.7468, 0.4971, 0.3603], ["Ge", 0.125, 0.125, 0.3164], ["Ge", 0.375, 0.375, 0.3164], ["Ge", 0.125, 0.625, 0.3164], ["Ge", 0.375, 0.875, 0.3164], ["Ge", 0.625, 0.125, 0.3164], ["Ge", 0.875, 0.375, 0.3164], ["Ge", 0.625, 0.625, 0.3164], ["Ge", 0.875, 0.875, 0.3164], ["Ge", 0.0, 0.0, 0.2712], ["Ge", 0.25, 0.25, 0.2712], ["Ge", 0.0, 0.5, 0.2712], ["Ge", 0.25, 0.75, 0.2712], ["Ge", 0.5, 0.0, 0.2712], ["Ge", 0.75, 0.25, 0.2712], ["Ge", 0.5, 0.5, 0.2712], ["Ge", 0.75, 0.75, 0.2712], ["Ge", 0.125, 0.375, 0.226], ["Ge", 0.375, 0.125, 0.226], ["Ge", 0.125, 0.875, 0.226], ["Ge", 0.375, 0.625, 0.226], ["Ge", 0.625, 0.375, 0.226], ["Ge", 0.875, 0.125, 0.226], ["Ge", 0.625, 0.875, 0.226], ["Ge", 0.875, 0.625, 0.226], ["Ge", 0.0, 0.25, 0.1808], ["Ge", 0.25, 0.0, 0.1808], ["Ge", 0.0, 0.75, 0.1808], ["Ge", 0.25, 0.5, 0.1808], ["Ge", 0.5, 0.25, 0.1808], ["Ge", 0.75, 0.0, 0.1808], ["Ge", 0.5, 0.75, 0.1808], ["Ge", 0.75, 0.5, 0.1808], ["Ge", 0.125, 0.125, 0.1356], ["Ge", 0.375, 0.375, 0.1356], ["Ge", 0.125, 0.625, 0.1356], ["Ge", 0.375, 0.875, 0.1356], ["Ge", 0.625, 0.125, 0.1356], ["Ge", 0.875, 0.375, 0.1356], ["Ge", 0.625, 0.625, 0.1356], ["Ge", 0.875, 0.875, 0.1356], ["Ge", 0.9999, 0.002, 0.0898], ["Ge", 0.2468, 0.2505, 0.0893], ["Ge", 0.0046, 0.4978, 0.0891], ["Ge", 0.2454, 0.75, 0.0904], ["Ge", 0.5048, 0.9994, 0.0914], ["Ge", 0.7497, 0.2453, 0.0901], ["Ge", 0.5043, 0.4958, 0.0903], ["Ge", 0.7486, 0.7477, 0.0909], ["Ge", 0.1238, 0.3719, 0.0396], ["Ge", 0.3791, 0.1232, 0.048], ["Ge", 0.1215, 0.8772, 0.0439], ["Ge", 0.3709, 0.618, 0.0483], ["Ge", 0.6298, 0.3696, 0.0437], ["Ge", 0.8722, 0.1215, 0.0432], ["Ge", 0.6273, 0.8745, 0.045], ["Ge", 0.8739, 0.6232, 0.0467], ["Ge", 0.9714, 0.2644, 0.9968], ["Ge", 0.2699, 0.9877, 0.0035], ["Ge", 0.9848, 0.7567, 0.0024], ["Ge", 0.2851, 0.4725, 0.9993], ["Ge", 0.4895, 0.2527, 0.0006], ["Ge", 0.7738, 0.9688, 0.9977], ["Ge", 0.4722, 0.7675, 0.0085], ["Ge", 0.7703, 0.4826, 0.0008], ["O", 0.0426, 0.5268, 0.5876], ["O", 0.8736, 0.4674, 0.8672], ["Al", 0.4164, 0.6975, 0.8326], ["Al", 0.6987, 0.9463, 0.6617], ["O", 0.6188, 0.6272, 0.4547], ["O", 0.2729, 0.2757, 0.5134], ["O", 0.5192, 0.1721, 0.9523], ["O", 0.7135, 0.2356, 0.5048], ["O", 0.1916, 0.3122, 0.8149], ["O", 0.9775, 0.5181, 0.6884], ["Mg", 0.1943, 0.6065, 0.7612], ["O", 0.4398, 0.8675, 0.818], ["Al", 0.6018, 0.6, 0.7514], ["Mg", 0.5846, 0.4059, 0.6794], ["Al", 0.9424, 0.204, 0.7751], ["O", 0.6893, 0.4602, 0.7847], ["Al", 0.4063, 0.7674, 0.7078], ["Al", 0.5833, 0.8753, 0.5747], ["O", 0.714, 0.5026, 0.5338], ["O", 0.8743, 0.3961, 0.4719], ["O", 0.1045, 0.2612, 0.5918], ["O", 0.7515, 0.6311, 0.7295], ["Mg", 0.65, 0.0813, 0.5305], ["Mg", 0.2682, 0.8768, 0.7912], ["O", 0.6404, 0.4939, 0.8703], ["O", 0.642, 0.9496, 0.7151], ["O", 0.599, 0.2825, 0.7287], ["O", 0.8755, 0.8565, 0.9779], ["Mg", 0.6236, 0.6472, 0.9174], ["O", 0.3995, 0.9502, 0.9059], ["Mg", 0.2808, 0.8025, 0.6031], ["Al", 0.523, 0.1432, 0.627], ["O", 0.0179, 0.5741, 0.4946], ["O", 0.0782, 0.7119, 0.7294], ["O", 0.6795, 0.8868, 0.7965], ["O", 0.89, 0.8271, 0.7678], ["Al", 0.9559, 0.654, 0.6043], ["Al", 0.251, 0.2424, 0.5721], ["O", 0.2644, 0.5305, 0.9474], ["O", 0.1903, 0.0083, 0.7545], ["O", 0.5512, 0.7466, 0.7342], ["O", 0.535, 0.6191, 0.8061], ["O", 0.7143, 0.9195, 0.5439], ["Mg", 0.8108, 0.1716, 0.853], ["Al", 0.2543, 0.2194, 0.8525], ["O", 0.3721, 0.215, 0.6117], ["O", 0.1484, 0.5122, 0.883], ["Mg", 0.9761, 0.9024, 0.6458], ["O", 0.8517, 0.2971, 0.7469], ["Mg", 0.9632, 0.3613, 0.5969], ["O", 0.7565, 0.754, 0.8965], ["O", 0.4487, 0.1152, 0.678], ["O", 0.9283, 0.2425, 0.6466], ["O", 0.5458, 0.0514, 0.5809], ["O", 0.5018, 0.7197, 0.9567], ["O", 0.3637, 0.8687, 0.9858], ["Mg", 0.3626, 0.0595, 0.7384], ["O", 0.427, 0.8516, 0.5625], ["O", 0.3177, 0.6501, 0.7206], ["Mg", 0.4472, 0.3494, 0.7497], ["Al", 0.8288, 0.9419, 0.7992], ["O", 0.5027, 0.5034, 0.7243], ["Mg", 0.519, 0.7051, 0.6279], ["Al", 0.2022, 0.31, 0.7595], ["Mg", 0.03, 0.4052, 0.8382], ["O", 0.7615, 0.7078, 0.5], ["O", 0.591, 0.2843, 0.6311], ["Al", 0.5149, 0.4761, 0.8355], ["O", 0.1818, 0.1655, 0.668], ["O", 0.596, 0.6993, 0.5626], ["O", 0.0428, 0.9456, 0.919], ["O", 0.0276, 0.0252, 0.6027], ["Al", 0.332, 0.2252, 0.6703], ["O", 0.8624, 0.99, 0.8531], ["Al", 0.757, 0.5071, 0.8313], ["Al", 0.4552, 0.985, 0.8554], ["O", 0.3723, 0.1185, 0.8466], ["Mg", 0.3892, 0.4142, 0.5247], ["Mg", 0.871, 0.5774, 0.5247], ["O", 0.0579, 0.6585, 0.9689], ["O", 0.7625, 0.3917, 0.6711], ["O", 0.8696, 0.3745, 0.9773], ["Al", 0.1028, 0.0871, 0.927], ["Mg", 0.6755, 0.5539, 0.5947], ["Mg", 0.5942, 0.116, 0.716], ["Mg", 0.8119, 0.5571, 0.6779], ["O", 0.9301, 0.7334, 0.555], ["O", 0.0431, 0.7135, 0.8858], ["O", 0.3897, 0.5317, 0.8632], ["Al", 0.6208, 0.6215, 0.5141], ["O", 0.145, 0.1297, 0.8762], ["Mg", 0.3972, 0.0181, 0.5474], ["O", 0.0412, 0.7329, 0.6404], ["Mg", 0.7629, 0.3992, 0.9109], ["Mg", 0.6678, 0.7589, 0.8392], ["O", 0.7385, 0.2326, 0.9055], ["O", 0.4784, 0.3444, 0.811], ["Mg", 0.8851, 0.6509, 0.8761], ["Al", 0.1234, 0.0983, 0.7159], ["O", 0.6143, 0.8542, 0.6282], ["Al", 0.7519, 0.2611, 0.6377], ["Al", 0.5428, 0.9065, 0.7628], ["Al", 0.7083, 0.3145, 0.7662], ["O", 0.0126, 0.1898, 0.9515], ["O", 0.3833, 0.7771, 0.6526], ["O", 0.2362, 0.0736, 0.9578], ["O", 0.3873, 0.892, 0.739], ["Al", 0.4023, 0.8015, 0.9203], ["O", 0.8204, 0.6003, 0.6176], ["Mg", 0.1352, 0.6379, 0.8394], ["O", 0.0717, 0.2324, 0.742], ["O", 0.0308, 0.0001, 0.6914], ["O", 0.9316, 0.0499, 0.7778], ["Mg", 0.3701, 0.128, 0.9177], ["O", 0.5455, 0.5341, 0.6321], ["O", 0.4983, 0.7364, 0.8796], ["Al", 0.1266, 0.8482, 0.8874], ["Mg", 0.1175, 0.7029, 0.5334], ["O", 0.5098, 0.0446, 0.4973], ["O", 0.2379, 0.6955, 0.4891], ["O", 0.583, 0.0667, 0.8713], ["O", 0.3832, 0.3755, 0.6721], ["O", 0.8253, 0.8647, 0.6707], ["O", 0.5109, 0.0648, 0.7714], ["O", 0.8012, 0.6507, 0.8208], ["O", 0.8857, 0.8821, 0.4775], ["Mg", 0.0303, 0.887, 0.739], ["O", 0.1612, 0.8551, 0.56], ["Al", 0.2907, 0.4522, 0.8949], ["Al", 0.682, 0.3482, 0.5446], ["O", 0.7893, 0.319, 0.584], ["Al", 0.642, 0.1218, 0.919], ["O", 0.209, 0.5468, 0.6568], ["O", 0.9599, 0.2384, 0.8289], ["Al", 0.331, 0.5092, 0.6973], ["O", 0.3148, 0.2262, 0.7342], ["Mg", 0.8468, 0.9035, 0.9092], ["Mg", 0.0371, 0.0452, 0.8349], ["O", 0.0457, 0.5524, 0.7986], ["O", 0.532, 0.3585, 0.5514], ["O", 0.247, 0.7579, 0.9117], ["O", 0.3907, 0.365, 0.984], ["O", 0.2726, 0.6983, 0.81], ["O", 0.6927, 0.1036, 0.6511], ["O", 0.7112, 0.5271, 0.9524], ["Mg", 0.75, 0.8067, 0.7263], ["Mg", 0.3731, 0.7104, 0.5292], ["O", 0.7285, 0.0094, 0.9458], ["O", 0.2927, 0.4099, 0.579], ["O", 0.2473, 0.4467, 0.7414], ["O", 0.469, 0.569, 0.5035], ["O", 0.1402, 0.8994, 0.8359], ["Al", 0.1177, 0.0005, 0.5568], ["Al", 0.1474, 0.6313, 0.9243], ["Mg", 0.4542, 0.3831, 0.6096], ["Al", 0.0845, 0.6293, 0.6811], ["Mg", 0.9174, 0.6512, 0.7688], ["Al", 0.056, 0.1569, 0.631], ["O", 0.7068, 0.2136, 0.8077], ["O", 0.3843, 0.862, 0.4655], ["O", 0.2464, 0.0852, 0.5599], ["O", 0.3841, 0.3968, 0.4601], ["Al", 0.2035, 0.5245, 0.6002], ["O", 0.3069, 0.2998, 0.8973], ["Mg", 0.5403, 0.1809, 0.8187], ["O", 0.0488, 0.0423, 0.5075], ["Al", 0.8306, 0.83, 0.5267], ["Mg", 0.9259, 0.3538, 0.6962], ["O", 0.2602, 0.6474, 0.5731]]}, "definitions": "The barrier for holes is the channel's valence edge less the insulator's, and that for electrons is the insulator's conduction edge less the channel's. By our own rule, the glass's valence edge passes over one filled level for every 20 anions, which in oxides usually puts it 0.2 to 0.7 eV under the highest, and with nitrogen can put it further. Its conduction edge passes over up to as many empty levels that are spread over fewer than ten atoms.", "run_times": ["r²SCAN and HSE06 on the channel's crystal in our DFT code (8 atoms): 44 s on 16 vCPUs (Intel Xeon).", "melt, quench and vibrations of the glass with PET-MAD, 6 runs (126 atoms): 1,269 to 2,663 s each on 4 vCPUs (AMD EPYC, Intel Xeon).", "r²SCAN relaxation of the glass in our DFT code, 6 runs (126 atoms): 90 to 244 s each on 16 vCPUs (AMD EPYC, Intel Xeon).", "levels of the glass in our DFT code, once with HSE06 and twice with dielectric-dependent PBE0, 6 runs (126 atoms): 185 to 324 s each on 16 vCPUs (AMD EPYC).", "melt and quench of the insulator on the channel with PET-MAD, 10 runs (257 atoms): 629 to 1,171 s each on 16 vCPUs (AMD EPYC, Intel Xeon).", "r²SCAN relaxation of the stack in our DFT code, 10 runs (257 atoms): 228 to 508 s each on 16 vCPUs (AMD EPYC, Intel Xeon)."]}